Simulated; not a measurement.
{"formula": "LaNiRhSi2", "space_group": "P4/nmm", "property": "optical response and colour of a metal", "method": {"name": "r²SCAN", "program": "dft", "known_error": "In our tests on 21 metals, its reflectance near 633 nm missed the measured one by 4 percentage points in the median, but by 19 to 28 in copper, TiN and AuAl₂, and in an earlier test by 38 in VN."}, "notes": ["The spectrum is that of independent particles, without local fields or spin–orbit coupling. The free electrons' damping isn't calculated, but taken as 0.1 eV. The transitions between bands are smeared by 0.1 eV, and their lifetimes, which would smooth peaks and dips, are left out.", "A reflectance is a flat surface's at normal incidence, and the colour is that of its mirror reflection in daylight. They and ε are means over polarisations. The film is free-standing and has that mean ε, and the sunlight is AM1.5G. The sphere is far smaller than the wavelength, and a value for a range is a mean over photon energy. The dip is the lowest clear local minimum from 390 to 750 nm, and its place is only rough.", "r²SCAN misplaces the f levels of La, so the transitions from or to them are unreliable.", "The lowest plasmon is taken as the first energy at which ε₁ rises through zero with an ε₂ under 2, or under 5 if that zero is sharp. The strongest peak of energy loss can lie far higher. Over 8 eV ε₁ often grazes zero, so the plasmon can be many eV wide, and another zero could have counted. Its energy hasn't been tested against measurement."], "values": {"unscreened_plasma_energy_of_free_electrons_eV": 3.65, "least_unscreened_plasma_energy_over_polarisations_eV": 2.0, "polarisation_of_plasmon_and_onset": "across c", "lowest_plasmon_eV": 16.01, "interband_onset_eV": null, "reflectance_percent": {"450 nm": 48, "550 nm": 47, "633 nm": 44, "650 nm": 44}, "permittivity_at_633_nm": {"ε1": 3.6, "ε2": 14}, "dip_in_reflectance": {"wavelength_nm": 630, "reflectance_percent": 44}, "interband_ε2": {"0.5 eV": 49, "0.75 eV": 48, "1 eV": 36, "1.25 eV": 25, "1.5 eV": 18, "2 eV": 14, "3 eV": 11, "5 eV": 10}, "colour_CIELAB": {"L*": 74, "a*": -4, "b*": -1, "C*": 4}, "sunlight_absorbed_by_an_opaque_piece_percent": 46, "daylight_through_a_10_nm_film_percent": 27, "width_of_hyperbolic_range_eV": 0.0, "absorption_of_a_small_sphere_in_water_um2_per_um3": {"400 to 700 nm": 16, "700 to 1350 nm": 6.7}, "mean_interband_ε2_from_800_to_2500_nm": 35}, "structure": {"origin_choice": 2, "cell": {"a": 4.111, "c": 9.875}, "sites": [["La", "2c", 0.25, 0.25, 0.2624], ["Ni", "2c", 0.25, 0.25, 0.6193], ["Rh", "2a", 0.75, 0.25, 0], ["Si", "2b", 0.75, 0.25, 0.5], ["Si", "2c", 0.25, 0.25, 0.8708]], "relaxed_in": "r²SCAN", "starting_structure": "a guess, made by putting other elements into another crystal's structure, and relaxing or resizing it with learned potentials"}, "ground_state": {"method": "r²SCAN", "program": "dft", "energy_above_hull_meV_per_atom": 0, "magnetic_order": "none"}, "notes_on_the_results": {"notes": ["The free electrons' plasma energy is 3.65 eV (4.2 across c and 2.0 along c). The plasmon is given for light polarised across c, where the crystal conducts best. That polarisation's ε₁ first rises through zero at 1.61 eV, but with an ε₂ of 18 that is too damped to count as a plasmon. The lowest zero that is sharp, or has little loss, is the plasmon at 16.01 eV.", "Up to 8 eV, the mean ε₂ of the transitions between bands has local peaks of 54 at 0.6 eV, 18 at 2.4 eV and 10 at 4.5 eV. For light polarised across c, the ε₂ of the transitions between bands is already over 1 at 0.3 eV, the lowest energy that is looked at, so no onset is given. A clear window, in which it stays under 1 just above the plasmon, is looked for only where the plasmon lies under 5 eV.", "At 633 nm, by axis, ε is 4.0 + 17i across c and 2.8 + 9.2i along c. Depending on the polarisation, it reflects 47% across c and 36% along c, a contrast of 11 points.", "The absorption of a small sphere of it in water has no strong, clear peak between 0.5 and 5 eV, but rises to 46 μm² per μm³ by 5 eV. The sphere's plasmon needs ε₁ near −3.5 and a small ε₂.", "From 2.46 eV to 3.09 eV, ε₁ is negative for one polarisation and positive for another, and that is the widest of several such stretches. But to count as hyperbolic it has to be larger in size than ε₂ in both, and no such range is 0.05 eV wide. Within that stretch it comes nearest at 2.84 eV, where ε is −2.4 + 13i across c and 3.0 + 12i along c."]}, "run_times": {"this_property": ["r²SCAN single point with independent-particle optics (10 atoms, 384 k-points, 94 empty bands, k·p interpolation between the k-points): 23 min on 4 vCPUs (AMD EPYC)."]}}